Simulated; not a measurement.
{"formula": "Eu2Ti2O7", "space_group": "Fd-3m", "property": "band gap and magnetic moments under pressure", "method": {"name": "r²SCAN, from cells of slightly less and more volume with the shape and atoms relaxed, at 0 K", "program": "dft", "known_error": "In our tests of r²SCAN on nine mostly stiff crystals without moments, the gap's dE/d ln V was on average 1.0 eV from the measured one and its dE/dP 7 meV per GPa, though a soft crystal's error per GPa can be many times that, and those tests say nothing of a magnet's slopes."}, "notes": ["The remaining notes are on the crystal's structure and ground state.", "r²SCAN puts Eu's filled 4f levels too high, which narrows the gap of a compound of divalent Eu or closes it, and its volume can be 5% too small. It also binds trivalent Eu too weakly, by about 0.6 eV for each Eu atom beyond its usual error, in our test against measurement.", "Beside the open 4f shell of trivalent Ce, Eu or Yb, the gap in r²SCAN usually opens at the 4f levels, and was 4 to 8 times too narrow in our tests on five oxides.", "r²SCAN can choose the wrong magnetic order, or give one to a crystal that really has none."], "caution": "The crystal's structure or ground state is in some doubt; see the notes after the results.", "values": {"gap_slope_with_pressure_meV_per_GPa": 6.5, "gap_slope_with_log_volume_eV": -1.24, "least_direct_gap_slope_with_log_volume_eV": -1.24, "log_moment_slope_with_log_volume": 0.17, "hydrostatic_bulk_modulus_GPa": 191}, "structure": {"origin_choice": 2, "cell": {"a": 10.201}, "sites": [["Eu", "16c", 0, 0, 0], ["Ti", "16d", 0.5, 0.5, 0.5], ["O", "8a", 0.125, 0.125, 0.125], ["O", "48f", 0.4234, 0.125, 0.125]], "relaxed_in": "r²SCAN", "starting_structure": "a measured one from the Crystallography Open Database"}, "ground_state": {"method": "r²SCAN", "program": "dft", "energy_above_hull_meV_per_atom": 0, "band_gap_eV": 0.44, "magnetic_order": "ferromagnetic"}, "notes_on_the_results": {"notes": ["With 2% less and more volume (steps of 0.02 in ln V), and the shape and atoms relaxed, in the same magnetic order, the pressure changes by +4.00 and −3.66 GPa, which is a bulk modulus of 191 GPa.", "The r²SCAN gap changes by +23 meV when squeezed and by −26 meV when stretched, so dE/d ln V is −1.24 eV and dE/dP is 6.5 meV per GPa.", "The gap stays direct, so the least direct gap has nearly the same slope.", "The integral of the spin density's size, which is 1.16 μB per atom, changes by −0.33% when squeezed and by +0.37% when stretched, so d ln m/d ln V is 0.17. The net moment doesn't change.", "The remaining notes are on the crystal's structure and ground state.", "Its Eu has a moment of about 6 μB, which marks it as trivalent, or nearly so. The real trivalent ion has no moment in its ground state, since its orbital moment, which is left out here, cancels its spin. r²SCAN also puts its one empty majority-spin 4f level at or just above the Fermi level, which closes any real gap or makes it far too narrow."]}, "run_times": {"this_property": ["r²SCAN relaxation in a fixed cell, 3 runs (22 atoms, 5×5×5 k-mesh, spin-polarised): from 15 s (3 steps) to 18 s (1 step) on 16 vCPUs (AMD EPYC), summing to 50 s.", "r²SCAN single point with band energies, 3 runs (22 atoms, 5×5×5 k-mesh, bands at 8 k-points, spin-polarised): 9 to 11 s each on 16 vCPUs (AMD EPYC), summing to 31 s.", "Together these used 22 vCPU-minutes."]}}